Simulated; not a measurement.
{"formula": "Ag3(NO3)2(N3)", "space_group": "Cmc2_1", "property": "barrier to an ion's migration", "of": {"ion": "Ag", "charge": 1, "mechanism": "interstitial", "path": "the easiest"}, "method": {"name": "a search for hops in the learned potential PET-MAD, which gave no path to be calculated in r²SCAN", "program": "UPET 0.3.1 and ASE 3.30", "known_error": "For insulators' own interstitials we have compared only four barriers with measurements, and plain r²SCAN was 0.2 to 0.4 eV too low for F in three fluorites, and 0.06 for Ag in AgBr."}, "notes": ["Within one search, any second potential only recalculates the energies, with no atom moved, and its figures aren't given here.", "The remaining notes are on the crystal's structure and ground state.", "r²SCAN makes azides too stable beside N₂. So an azide can seem stable though the real one would release energy by giving off N₂.", "r²SCAN puts Cu's and Ag's filled d levels too high, so such a compound's gap is typically 0.8 to 1.5 eV too narrow, and can close."], "structure": {"cell": {"a": 13.205, "b": 5.857, "c": 9.278}, "sites": [["Ag", "4a", 0, 0.0774, 0], ["Ag", "8b", 0.1374, 0.4087, 0.4387], ["N", "4a", 0, 0.2939, 0.5876], ["N", "4a", 0, 0.3234, 0.713], ["N", "4a", 0, 0.3585, 0.8378], ["N", "8b", 0.1979, 0.1288, 0.1697], ["O", "8b", 0.1122, 0.1676, 0.2238], ["O", "8b", 0.2016, 0.0614, 0.0399], ["O", "8b", 0.2235, 0.3416, 0.7399]], "relaxed_in": "r²SCAN", "starting_structure": "a measured one from the Crystallography Open Database"}, "values": {"barrier_eV": null}, "ground_state": {"method": "r²SCAN", "program": "dft", "energy_above_hull_meV_per_atom": 168, "magnetic_order": "none"}, "notes_on_the_results": {"notes": ["No barrier is given, since in the learned potential PET-MAD the atoms round the interstitial rearrange too far for it to be followed from site to site, which can be a sign that the crystal itself is unstable. That rests on structures that the potential relaxed and DFT didn't."]}, "run_times": {"this_property": ["The learned potential PET-MAD, relaxations and nudged elastic bands for an interstitial's hops, unfinished (85 atoms): 4.5 h on 16 vCPUs (AMD EPYC)."]}}